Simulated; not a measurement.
{"formula": "CuMg2V2O8", "space_group": "P2_1/c", "property": "lattice thermal conductivity", "of": {"temperature_K": 300}, "method": {"name": "the phonons' Boltzmann equation with three-phonon, four-phonon and isotope scattering but none by spins, and wave-like tunnelling between branches, on forces from r²SCAN", "program": "The DFT code, phono3py 4.13 and FourPhonon 1.3, with our own scripts for the force constants", "known_error": "In our test of r²SCAN near 300 K on 44 crystals that are bonded in three dimensions, it lay typically 13% above single crystals' measured values and 50% above polycrystals', and one in ten was off by a factor of 2. None of those was a metal or a magnet, or held hydrogen."}, "notes": ["The crystal is taken as perfectly ordered, and any mixing of its elements on one kind of site, as in a solid solution, would usually lower the conductivity, and greatly if their masses differ widely.", "The conductivity is a mean over directions, for the perfect lattice as it is at 0 K, whether or not that survives to this temperature.", "The force constants were fitted to the forces in 70 randomly displaced supercells, with Born charges found by perturbation theory with PBEsol+U, on the crystal as relaxed in that, with a U of 7 eV on Cu and 2.4 eV on V.", "The forces are those of the ferromagnetic state that was calculated, at 0 K. Heat that the spins carry is left out, and so is their scattering of phonons. That scattering would lower the lattice's part, above all where the spins are disordered. In our test at 300 K, MnF₂, MnO and MnTe, and NiO and Fe₂O₃ with a U, came out at 0.7 to 1.4 times their measured conductivities, but Cr₂O₃ at 3.4 times.", "The strongest bonds set the cubic forces' share, which says little of a loosely held atom.", "The carriers' medians are weighted by the heat that each mode carries, and that of the free path needn't be the product of the other two. These medians follow whichever modes still carry the heat, so more scattering can raise them.", "Branches are counted from the lowest at each wavevector.", "The phonons' mesh has 245 wavevectors, and a listed mode's share of the heat is that of all its equivalent wavevectors together. The modes nearest Γ also stand for the longer waves that the mesh misses, so their shares, and those of the lowest frequencies, depend on the mesh.", "Tunnelling between branches is in the conductivity, and is left out of the shares of the heat and of the medians.", "The grains' walls are taken to scatter every phonon. The values by axis within one grain have the bulk crystal's tunnelling.", "The heat capacity and the diffusivity too are the vibrations' alone.", "Wavevectors q are in the reciprocal axes of the conventional cell.", "The remaining notes are on the crystal's structure and ground state.", "r²SCAN can choose the wrong magnetic order, or give one to a crystal that really has none."], "caution": "The crystal's structure or ground state is in some doubt; see the notes after the results.", "values": {"conductivity_W_per_m_K": 6.9, "conductivity_by_axis_W_per_m_K": {"a": 7.4, "b": 7.7, "c": 6.2}, "principal_conductivities_W_per_m_K": [5.5, 7.5, 7.7], "isotopically_pure_conductivity_W_per_m_K": 6.9, "conductivity_in_100_nm_grains_W_per_m_K": 4.4, "conductivity_by_axis_within_one_100_nm_grain_W_per_m_K": {"a": 4.7, "b": 4.8, "c": 4.2}, "frequency_below_which_heat_is_carried_in_100_nm_grains_cm-1": {"50%": 87, "90%": 265}, "percent_of_heat_by_the_lowest_three_branches_in_100_nm_grains": 61, "lattice_thermal_diffusivity_mm2_per_s": 2.5, "isochoric_heat_capacity_MJ_per_m3_K": 2.73, "heat_carriers": {"median_free_path_nm": 57, "median_speed_km_per_s": 3.7, "median_lifetime_ps": 12, "percent_of_heat_capacity_that_carries_half_the_heat": 0.51}, "frequency_below_which_heat_is_carried_cm-1": {"50%": 69, "90%": 212}, "percent_of_heat_by_frequency_cm-1": {"0 to 50": 32, "50 to 100": 41, "100 to 150": 10, "150 to 200": 6, "200 to 250": 4, "250 to 300": 2, "over 300": 5}, "percent_of_heat_by_branch": {"1": 22, "2": 33, "3": 21, "4": 3, "5": 2, "6": 1, "7 to 78": 19}, "modes_that_carry_the_most_heat": [{"branch": 2, "at": "q = (0, 1/5, 0)", "equivalent_wavevectors": 2, "frequency_cm-1": 35, "speed_km_per_s": 4.2, "lifetime_ps": 64, "percent_of_heat": 4.0}, {"branch": 2, "at": "q = (1/7, 0, 0)", "equivalent_wavevectors": 2, "frequency_cm-1": 32, "speed_km_per_s": 3.8, "lifetime_ps": 82, "percent_of_heat": 3.9}, {"branch": 1, "at": "q = (0, 1/5, 0)", "equivalent_wavevectors": 2, "frequency_cm-1": 31, "speed_km_per_s": 3.7, "lifetime_ps": 71, "percent_of_heat": 3.5}, {"branch": 2, "at": "q = (1/7, 0, −1/7)", "equivalent_wavevectors": 2, "frequency_cm-1": 38, "speed_km_per_s": 4.1, "lifetime_ps": 55, "percent_of_heat": 3.2}, {"branch": 3, "at": "q = (1/7, 1/5, 0)", "equivalent_wavevectors": 4, "frequency_cm-1": 82, "speed_km_per_s": 6.3, "lifetime_ps": 13, "percent_of_heat": 3.0}, {"branch": 3, "at": "q = (1/7, 0, 0)", "equivalent_wavevectors": 2, "frequency_cm-1": 59, "speed_km_per_s": 6.6, "lifetime_ps": 20, "percent_of_heat": 2.9}, {"branch": 3, "at": "q = (0, 1/5, 0)", "equivalent_wavevectors": 2, "frequency_cm-1": 60, "speed_km_per_s": 7.1, "lifetime_ps": 16, "percent_of_heat": 2.9}, {"branch": 2, "at": "q = (0, 1/5, 1/7)", "equivalent_wavevectors": 4, "frequency_cm-1": 49, "speed_km_per_s": 3.9, "lifetime_ps": 31, "percent_of_heat": 2.7}], "heat_capacity_weighted_anharmonic_linewidth_percent_of_frequency": 1.6, "cubic_forces_at_classical_thermal_displacements_percent_of_harmonic": 15, "four_phonon_percent_of_heat_carrying_phonons_scattering": 7, "tunnelling_percent_of_conductivity": 8}, "structure": {"cell": {"a": 6.388, "b": 8.12, "c": 6.162, "beta": 115.99}, "sites": [["Cu", "2a", 0, 0, 0], ["Mg", "4e", 0.2709, 0.2492, 0.3836], ["V", "4e", 0.2425, 0.6248, 0.1375], ["O", "4e", 0.0059, 0.2385, 0.0019], ["O", "4e", 0.225, 0.5025, 0.3571], ["O", "4e", 0.2461, 0.5029, 0.923], ["O", "4e", 0.4999, 0.2295, 0.2402]], "relaxed_in": "r²SCAN", "starting_structure": "a calculated one from the Materials Project"}, "ground_state": {"method": "r²SCAN", "program": "dft", "energy_above_hull_meV_per_atom": 8, "magnetic_order": "ferromagnetic", "kind_of_order_is_decided_in_this_method": false}, "notes_on_the_results": {"notes": ["The direction of the lowest principal value lies 10° from the normal to a and b.", "The conductivity would be 8% higher without four-phonon scattering, and unchanged in the relaxation-time approximation.", "Our own correction for the longest sound waves, which phono3py's mesh samples poorly, gives 18% of the conductivity.", "Tunnelling isn't calculated again for the mean values without four-phonon scattering, with one isotope of each element and in grains, but is held at 0.52 W/(m K).", "By the fitted force constants, the lowest optical mode at Γ is 116 cm⁻¹, with 95% of its kinetic energy on Cu; and the lowest mode of the waves that double the cell, at q = (0, 1/2, 0), is 74 cm⁻¹, with 32% of its kinetic energy on O, 30% on Cu, 25% on V and 13% on Mg.", "A separate calculation of its harmonic spectrum, by frozen waves, found no imaginary mode at its own wavevectors.", "The remaining notes are on the crystal's structure and ground state.", "The magnetic order is undecided, since the lowest states are too close to rank with confidence.", "Without a U, the gap in r²SCAN of a compound with moments on an open d shell can be several times too narrow."]}, "run_times": {"this_property": ["Drawing of randomly displaced supercells: 3 s on 4 vCPUs (Intel Xeon).", "r²SCAN single point, 74 runs (spin-polarised): from 25 s (78 atoms, 6 k-points) to 3.5 min (130 atoms, 18 k-points) on 16 vCPUs, summing to 94 min.", "PBEsol+U single point, 2 runs (26 atoms, 45 k-points, spin-polarised): 22 to 25 s each on 4 vCPUs (AMD EPYC).", "PBEsol+U single point (26 atoms, 144 k-points, spin-polarised): 21 s on 16 vCPUs (AMD EPYC).", "PBEsol+U search for the lowest filling of the orbitals (26 atoms, 12 k-points, spin-polarised, light settings): 32 s on 4 vCPUs (AMD EPYC).", "PBEsol+U relaxation (26 atoms, 45 k-points, spin-polarised, 6 steps): 20 s on 16 vCPUs (AMD EPYC).", "PBEsol+U single point with band energies, 3 runs (26 atoms, 144 k-points, spin-polarised): from 22 s (bands at 20 k-points) to 41 s (bands at 88 k-points) on 16 vCPUs (AMD EPYC), summing to 88 s.", "PBEsol+U DFPT permittivity and Born charges with their ground state (26 atoms, 60 k-points, 96-point k-mesh for the field's response in a reduced basis, spin-polarised): 5.2 min on 16 vCPUs (AMD EPYC).", "phono3py and FourPhonon, phonon Boltzmann transport with three-phonon scattering and randomly sampled four-phonon processes, after a fit of force constants to given forces (26 atoms, 245 three-phonon q-points): 9.1 min on 16 vCPUs (Intel Xeon).", "Together these used 30 vCPU-hours."]}}